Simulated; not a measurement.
{"formula": "InGaO3", "space_group": "R-3", "property": "band gap under pressure", "method": {"name": "r²SCAN, from cells of slightly less and more volume with the shape and atoms relaxed, at 0 K", "program": "dft", "known_error": "In our tests of r²SCAN on nine mostly stiff crystals without moments, the gap's dE/d ln V was on average 1.0 eV from the measured one and its dE/dP 7 meV per GPa, though a soft crystal's error per GPa can be many times that."}, "notes": ["The remaining notes are on the crystal's structure and ground state.", "The gap of an oxide of Zn, Cd, In or tetravalent Sn in r²SCAN is often half the real one."], "structure": {"cell": {"a": 5.226, "c": 14.113}, "sites": [["In", "6c", 0, 0, 0.1382], ["Ga", "6c", 0, 0, 0.3504], ["O", "18f", 0.0223, 0.3797, 0.9216]], "relaxed_in": "r²SCAN", "starting_structure": "a calculated one from the Alexandria database"}, "values": {"gap_slope_with_pressure_meV_per_GPa": 41.2, "gap_slope_with_log_volume_eV": -8.26, "least_direct_gap_slope_with_log_volume_eV": -8.14, "hydrostatic_bulk_modulus_GPa": 200}, "ground_state": {"method": "r²SCAN", "program": "dft", "energy_above_hull_meV_per_atom": 44, "band_gap_eV": 2.43, "magnetic_order": "none"}, "notes_on_the_results": {"notes": ["With 2% less and more volume (steps of 0.02 in ln V), and the shape and atoms relaxed, the pressure changes by +4.18 and −3.83 GPa, which is a bulk modulus of 200 GPa. Each 1% of volume changes a by 0.29% and c by 0.43%.", "The r²SCAN gap changes by +165 meV when squeezed and by −165 meV when stretched, so dE/d ln V is −8.26 eV and dE/dP is 41.2 meV per GPa.", "The least direct gap changes by +162 meV when squeezed and by −163 meV when stretched, so its dE/d ln V is −8.14 eV and its dE/dP is 40.6 meV per GPa.", "The remaining notes are on the crystal's structure and ground state.", "The crystal lies 44 meV per atom above another structure of this formula, a measured one (COD 4031807) in space group P6_3/mmc."]}, "run_times": {"this_property": ["r²SCAN relaxation in a fixed cell, 5 runs (10 atoms, 7×7×7 k-mesh): from 5 s (2 steps) to 8 s (4 steps) on 16 vCPUs (AMD EPYC), summing to 30 s.", "r²SCAN single point with band energies, 3 runs (10 atoms, 98 k-points, bands at 52 k-points): 7 s each on 4 vCPUs (Intel Xeon), summing to 21 s.", "Together these used 9.4 vCPU-minutes."]}}